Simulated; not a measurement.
{"material": "amorphous Al₃₀Mg₂₈Si₂₇Zr₁₅ oxynitride with 50% N", "nominal_atomic_percent": {"Al": 13.3, "Mg": 12.41, "N": 27.84, "O": 27.84, "Si": 11.97, "Zr": 6.65}, "how_its_cells_were_made": "The learned potential PET-MAD-S 1.6 cooled 6 melts of about 98 atoms (starting temperature 3500 to 4100 K) at 78 to 91 K/ps, with its pressure corrected to DFT's, to 45% of their starting temperature, and then to 300 K in a few ps. VASP, in r²SCAN+rVV10 without spin, then relaxed each glass's atoms and volume at 0 K. Springs kept the hot anions from pairing. So fast a quench leaves more disorder than a real glass has, and the composition may really crystallise or unmix.", "cells": 6, "density": {"method": "The volume that VASP's r²SCAN+rVV10 gave after the learned potential's quench.", "known_error": "It was 4% from the measured density (root mean square) in 45 oxide glasses and dense films.", "g_per_cm3": 3.41}, "thermal_conductivity": {"method": "Calculated by the harmonic theory of Allen and Feldman, in r²SCAN+rVV10 without spin, by our plane-wave PAW DFT code. That relaxed each cell's atoms again at its volume, to 0.003 eV/Å, and found its force constants by perturbation theory, at 500 eV and Γ. They were interpolated to 4×4×4 wavevectors, with the long-ranged forces of the Born charges. A mode's diffusivity sums its couplings to the others by the heat flux, and we gave that sum's delta function a Gaussian's standard deviation of 1.4 to 1.5 meV, which is four spacings of the lower half of the modes. The modes have Bose–Einstein statistics, and the structure is frozen at every temperature. Anharmonicity, the long free paths of sound waves, any electrons' heat and a film's interfaces are left out.", "known_error": "It usually reads low, and it failed its check on films. For about 55 bulk oxide glasses at room temperature, it gave a median 0.8 of the measured value, and 0.65 to 1.1 for eight in ten. About a quarter of those were measured as diffusivities, which we multiplied by our own heat capacities. For 19 oxide and nitride films the median was 0.8 too, but that range was 0.5 to 1.6, and it predicted the changes between one laboratory's films no better than assuming none. In–Zn and In–Ga–Zn oxides read 0.45 to 0.75, and no oxide of Hf or Zr could be checked. Other temperatures are nearly unchecked, and the cold values can be much lower still, as Si₃N₄'s was at 100 K.", "numerical_tests": "In tests on three to fourteen oxide cells each, other k-points, a higher cutoff or HSE06 moved the value at 300 K by under 2%. Twice the atoms moved Al₂O₃'s by 2%, and SiO₂'s by −1 ± 8%. VASP's force constants, with our own sum, agreed within 3% in two cells.", "cautions": ["Some of these results are doubtful; see the notes after them."], "at_300_k_w_per_m_k": 1.13, "its_standard_error_over_the_cells": 0.009, "by_cell_at_300_k_w_per_m_k": {"1": 1.14, "2": 1.15, "3": 1.12, "4": 1.16, "5": 1.14, "6": 1.1}, "thermal_diffusivity_at_300_k_mm2_per_s": 0.496, "by_temperature_w_per_m_k": {"100 K": 0.479, "150 K": 0.728, "200 K": 0.909, "250 K": 1.04, "300 K": 1.13, "400 K": 1.26, "500 K": 1.33, "600 K": 1.37}, "notes_on_the_results": {"cautions": ["In cell 5, some interpolated modes away from Γ are imaginary, and are left out.", "In cells 1 and 5, halving or doubling the Gaussian changes the value at 100 K by 10 to 16%."]}}, "minimum_thermal_conductivity": {"method": "Cahill and Pohl's formula, for comparison, with the speeds of sound from Voigt's averages of VASP's r²SCAN+rVV10 elastic constants. For those a learned potential proposed how the ions follow a strain.", "known_error": "For about 75 oxides and nitrides, the value at 300 K was a median 1.0 times the measured one, and 0.7 to 1.6 for eight in ten. Such cells' Young's moduli average about a fifth under the measured ones, so the speeds are probably a tenth low.", "longitudinal_and_transverse_speeds_km_per_s": [7.62, 4.12], "at_300_k_w_per_m_k": 1.3, "at_high_temperature_w_per_m_k": 1.7}, "thermodynamics": {"method": "Our harmonic sums over the same r²SCAN+rVV10 modes of our DFT code, at constant volume.", "known_error": "They weren't checked against measurements. They leave out anharmonicity, expansion, the glass transition and the configurational entropy.", "heat_capacity_j_per_g_k": {"100 K": 0.211, "150 K": 0.359, "200 K": 0.486, "250 K": 0.59, "300 K": 0.671, "400 K": 0.784, "500 K": 0.854, "600 K": 0.899}, "vibrational_entropy_at_300_k_j_per_k_and_mole_of_atoms": 14.2, "zero_point_energy_mev_per_atom": 88.9}, "vibrations": {"method": "Our sums over the same harmonic r²SCAN+rVV10 modes and Allen–Feldman diffusivities of our DFT code, with the cells pooled. A participation ratio is 1 where all atoms share a mode's energy equally.", "known_error": "They weren't checked against measurements. In four cells of various glasses, VASP's wavenumbers agreed within about 5 cm⁻¹ (root mean square). So small a cell describes the lowest band poorly, and overstates a localised mode's participation ratio.", "columns": ["per cent of the modes", "their mean diffusivity in mm²/s", "per cent of the conductivity at 300 K", "their mean participation ratio at Γ", "per cent of the infrared intensity at Γ, by the Born charges of every cell"], "by_wavenumber_per_cm": {"0 to 100": [3.1, 1.139, 10.7, 0.19, 0.5], "100 to 200": [12.4, 0.645, 23.5, 0.34, 2.6], "200 to 300": [15.1, 0.58, 24.0, 0.44, 5.3], "300 to 400": [14.3, 0.512, 17.9, 0.46, 7.8], "400 to 500": [12.8, 0.397, 10.8, 0.43, 12.0], "500 to 600": [11.1, 0.294, 5.8, 0.37, 14.4], "600 to 700": [9.1, 0.246, 3.2, 0.27, 15.8], "700 to 800": [7.5, 0.219, 1.9, 0.21, 13.4], "800 to 900": [6.5, 0.2, 1.2, 0.16, 13.6], "900 to 1000": [5.1, 0.201, 0.7, 0.12, 8.2], "1000 to 1100": [2.3, 0.171, 0.2, 0.07, 4.8], "1100 to 1200": [0.8, 0.047, 0.0, 0.03, 1.6]}}, "dielectric_response": {"method": "Perturbation theory in r²SCAN+rVV10 by our DFT code, on a shifted 2×2×2 mesh, with the ions' part from the harmonic modes at Γ. One soft mode can dominate that part in a cell, so these are medians over every cell.", "known_error": "These weren't themselves checked against measurements. In 356 oxide cells both constants were a median 2% above those of a method in VASP, whose static constant erred by about 25% against measured oxides. That one was 1.6 to 1.8 times too high for five of nine films with much La or Zr, and only 0.4 to 0.6 of the four highest measured constants, those of Nb₂O₅, SrTa₂O₆, LaLuO₃ and a bismuth borate.", "electronic_dielectric_constant": 3.81, "static_dielectric_constant": 11.8, "mean_born_charges_e": {"Al": 2.66, "Mg": 2.08, "N": -2.46, "O": -2.1, "Si": 3.09, "Zr": 4.39}}, "run_times": ["r²SCAN+rVV10 relaxation, perturbation theory with a field and Allen–Feldman sums in our DFT code, 6 runs (97 to 104 atoms): 354 to 422 s each on 16 vCPUs (AMD EPYC)."]}